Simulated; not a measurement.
{"formula": "Mn6SbO12", "space_group": "R-3", "property": "band gap", "method": {"name": "HSE06, without phonons or spin–orbit coupling", "program": "dft", "known_error": "In our tests HSE06 and r²SCAN disagreed on which magnets are half-metals, as on Co₂MnSi and Co₂FeSi, and we have no test of one spin's gap against measurement."}, "notes": ["HSE06 exaggerates a metal's splitting of the spins, and can make a half-metal of one that really has no such gap, or no moments.", "The calculation keeps the crystal's symmetry, so it could miss a gap that needs orbitals or charges to order, or atoms to pair.", "The remaining notes are on the crystal's structure and ground state.", "r²SCAN+U can choose the wrong magnetic order, or give one to a crystal that really has none.", "With a U, an order of the d orbitals can distort a crystal far more than it really does."], "caution": "The crystal's structure or ground state is in some doubt; see the notes after the results.", "values": {"band_gap_eV": 0.0, "gap_of_one_spin_eV": 4.73, "sizes_of_the_largest_moments_within_atomic_spheres_μB": {"Mn": 3.32}}, "structure": {"cell": {"a": 8.813, "c": 17.822}, "sites": [["Mn", "18f", 0.0083, 0.7707, 0.4317], ["Mn", "18f", 0.0576, 0.8006, 0.9109], ["Sb", "6c", 0, 0, 0.272], ["O", "18f", 0.0027, 0.1927, 0.6724], ["O", "18f", 0.0119, 0.2325, 0.4551], ["O", "18f", 0.0451, 0.8428, 0.0724], ["O", "18f", 0.05, 0.8439, 0.7924]], "relaxed_in": "r²SCAN+U (U = 1.7 eV on Mn)", "starting_structure": "a calculated one from the Alexandria database"}, "ground_state": {"method": "r²SCAN+U", "program": "dft", "energy_above_hull_meV_per_atom": 64, "band_gap_eV": 0.0, "band_gap_with_spin_orbit_eV": 0.0, "magnetic_order": "ferromagnetic", "kind_of_order_is_decided_in_this_method": false}, "notes_on_the_results": {"notes": ["The bands touch, cross or nearly do, so any gap is under 0.05 eV.", "The band edges aren't followed once the gap has closed, so how far the bands overlap or have crossed is unknown.", "It is a half-metal in HSE06: the minority spin has a gap of 4.73 eV, with the Fermi level about 1.7 eV above the gap's lower edge.", "In r²SCAN+U it is a half-metal too.", "The remaining notes are on the crystal's structure and ground state.", "The crystal's relaxation began in space group R-3 with 19 atoms in the primitive cell, and didn't keep that symmetry.", "The magnetic order is undecided, since the lowest states are too close to rank with confidence.", "The ground state's Fermi level lies about 0.2 eV below a gap of about 0.4 eV, with 2 holes between them for every 38 atoms.", "The crystal comes out as a metal with its U, which suits insulators: a U favours moments, and an order of charges or orbitals that would open a gap can be missed."]}, "run_times": {"this_property": ["HSE06 single point with band energies, 2 runs (38 atoms, 50 k-points, bands at 7 k-points, spin-polarised): 16 to 17 min each on 32 vCPUs (AMD EPYC).", "PBEsol+U single point, 2 runs (38 atoms, 9 k-points, spin-polarised): 13 s each on 4 vCPUs (AMD EPYC).", "PBEsol+U search for the lowest filling of the orbitals (38 atoms, 9 k-points, spin-polarised, light settings): 27 s on 4 vCPUs (AMD EPYC).", "Together these used 17 vCPU-hours."]}}